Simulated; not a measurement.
{"material": "amorphous Ge₇Te₅₄S₃₉", "nominal_atomic_percent": {"Ge": 7.0, "S": 39.0, "Te": 54.0}, "how_its_cells_were_made": "A learned potential (a NEP) cooled 6 melts of about 100 atoms (starting temperature 1200 K) at 0.7 K/ps, under 0.3 GPa, and another, PET-MAD, annealed them. VASP, in r²SCAN+rVV10 without spin, then relaxed each glass's atoms and volume at 0 K. The melts were cooled under a load, which was chosen to bring six trial glasses near their measured densities. So fast a quench leaves more disorder than a real glass has, and the composition may really crystallise or unmix.", "cell": "Number 6 of 6. One cell's values scatter about the glass's.", "atoms_in_the_cell": {"Ge": 7, "S": 39, "Te": 54}, "structure": {"method": "A learned potential's quench, last relaxed in r²SCAN+rVV10 by our DFT code.", "cubic_cell_side_angstrom": 14.714, "positions_angstrom": {"Ge": [[13.32, 6.62, 0.28], [13.88, 11.42, 6.35], [1.95, 4.66, 9.07], [13.46, 11.43, 9.92], [13.32, 14.47, 8.03], [7.87, 5.19, 4.72], [3.16, 7.29, 8.51]], "S": [[10.38, 9.32, 14.06], [2.15, 7.95, 6.66], [6.12, 2.9, 0.34], [8.89, 3.18, 4.58], [1.62, 3.12, 10.52], [12.84, 8.26, 1.68], [0.83, 6.28, 0.42], [1.3, 11.2, 7.17], [12.85, 7.15, 12.85], [12.41, 4.66, 0.78], [9.58, 2.96, 6.49], [6.47, 13.6, 6.72], [4.58, 8.74, 9.31], [13.43, 13.57, 6.01], [6.9, 5.28, 6.72], [4.56, 6.47, 14.22], [0.57, 4.8, 7.24], [0.45, 11.61, 0.62], [0.28, 9.87, 10.37], [2.97, 13.38, 2.5], [14.0, 5.61, 12.1], [14.46, 1.66, 7.86], [1.42, 6.74, 9.87], [11.35, 0.58, 8.65], [8.72, 0.34, 11.45], [10.45, 11.84, 4.83], [3.46, 12.94, 9.35], [1.74, 4.29, 5.7], [13.46, 10.33, 4.55], [5.28, 11.74, 12.29], [11.73, 11.5, 11.35], [12.62, 10.58, 8.01], [1.61, 12.82, 3.84], [3.99, 5.2, 8.27], [7.19, 5.78, 1.46], [6.31, 5.02, 3.12], [9.17, 6.96, 4.42], [14.43, 13.42, 9.69], [1.39, 7.21, 3.43]], "Te": [[9.09, 5.56, 7.87], [8.49, 5.94, 12.99], [0.16, 1.65, 3.85], [9.35, 11.96, 8.72], [4.69, 10.6, 4.41], [9.2, 14.43, 7.59], [1.24, 9.65, 14.16], [13.68, 14.32, 2.25], [7.16, 8.52, 1.45], [3.23, 4.29, 2.68], [6.61, 2.31, 8.61], [12.91, 1.65, 11.49], [3.19, 1.23, 2.94], [9.94, 5.04, 0.86], [3.62, 10.04, 1.92], [1.27, 9.64, 3.52], [5.11, 3.58, 11.41], [2.83, 12.64, 6.09], [14.52, 2.45, 13.73], [7.18, 11.6, 1.25], [12.74, 11.69, 0.51], [8.26, 8.82, 13.02], [0.54, 3.84, 2.09], [12.23, 13.24, 12.99], [12.15, 6.43, 8.82], [2.03, 10.79, 11.77], [11.69, 1.02, 0.95], [10.33, 8.4, 1.66], [4.68, 7.73, 11.68], [3.45, 0.76, 13.05], [1.55, 6.32, 12.7], [10.63, 8.27, 10.19], [6.71, 12.61, 3.79], [6.63, 5.96, 10.69], [11.09, 3.63, 11.73], [12.29, 5.38, 4.72], [5.41, 1.0, 6.48], [9.3, 2.86, 13.69], [2.79, 0.74, 9.94], [9.73, 13.73, 1.35], [6.54, 0.6, 10.96], [4.12, 4.15, 14.02], [8.21, 8.08, 8.85], [12.69, 7.63, 6.4], [3.02, 6.32, 4.96], [5.67, 12.42, 10.04], [2.02, 1.01, 7.2], [12.1, 3.25, 6.34], [8.91, 10.69, 6.23], [5.85, 0.94, 1.75], [9.56, 14.06, 4.13], [5.32, 13.66, 14.17], [7.2, 8.48, 4.26], [1.0, 0.11, 14.36]]}}, "density": {"method": "The volume that VASP's r²SCAN+rVV10 gave after the learned potential's quench.", "known_error": "It was about 4% under the measured density in 32 chalcogenide glasses and films.", "g_per_cm3": 4.51}, "thermal_conductivity": {"method": "Calculated by the harmonic theory of Allen and Feldman, in r²SCAN+rVV10 without spin, by our plane-wave PAW DFT code. That relaxed the cell's atoms again at its volume, to 0.003 eV/Å, and found its force constants by perturbation theory, at 300 eV and Γ. They were interpolated to 4×4×4 wavevectors. The long-ranged forces of the Born charges are left out in this cell, where the filled and empty levels at that k-point, which may be a defect's, lie within 0.5 eV, and the levels there are smeared by 0.05 eV. A mode's diffusivity sums its couplings to the others by the heat flux, and we gave that sum's delta function a Gaussian's standard deviation of 0.37 meV, which is four spacings of the lower half of the modes. The modes have Bose–Einstein statistics, and the structure is frozen at every temperature. Anharmonicity, the long free paths of sound waves, any electrons' heat and a film's interfaces are left out.", "known_error": "It usually reads low, and it failed its check on changes. For about 35 chalcogenide glasses and films at room temperature, it gave a median of about 0.75 of the measured value, and 0.6 to 1.15 for eight in ten. Most bulk selenides read about 0.7, as did Ge₂Sb₂Te₅, the best-measured film, while one laboratory's films and two Te-rich glasses mostly read high. It followed the changes among bulk Ge–Ga–Se glasses, but among like tellurides it did worse than assuming none. Other temperatures are unchecked, and many such glasses soften or crystallise below 600 K.", "cautions": ["Some of these results are doubtful; see the notes after them."], "at_300_k_w_per_m_k": 0.137, "along_x_y_and_z_at_300_k_w_per_m_k": [0.144, 0.128, 0.139], "by_temperature_w_per_m_k": {"100 K": 0.127, "150 K": 0.133, "200 K": 0.135, "250 K": 0.136, "300 K": 0.137, "400 K": 0.138, "500 K": 0.138, "600 K": 0.138}, "notes_on_the_results": {"cautions": ["In this cell, some interpolated modes away from Γ are imaginary, and are left out."]}}, "run_times": ["r²SCAN+rVV10 relaxation, perturbation theory and Allen–Feldman sums in our DFT code (100 atoms): 1,028 s on 16 vCPUs (AMD EPYC)."]}